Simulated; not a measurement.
{"formula": "Sr3BiI3", "space_group": "Pm-3m", "property": "refractive index and optical absorption", "method": {"name": "r²SCAN with spin–orbit coupling, by independent particles, with the shift that would give HSE06's gap without the coupling, and without excitons, local fields or phonons", "program": "dft", "known_error": "In our tests it missed 15 measured gaps of compounds of Tl, Pb or Bi by 0.4 eV on average, mostly too low, and eight refractive indices were 4% too high."}, "notes": ["Each transition is smeared by 0.1 eV, which limits how well an onset is placed.", "The remaining notes are on the crystal's structure and ground state.", "Without spin–orbit coupling, the gap in r²SCAN+rVV10 of a compound of Pb, Bi or Po can be far wider than the real one, as it is in PbTe and Bi₂Te₃.", "With spin–orbit coupling a gap in r²SCAN+rVV10 is usually too narrow, so it needn't be nearer the real one than the gap without."], "caution": "Some of these results are doubtful; see the notes after them.", "structure": {"cell": {"a": 6.676}, "sites": [["Sr", "3c", 0, 0.5, 0.5], ["Bi", "1b", 0.5, 0.5, 0.5], ["I", "3d", 0.5, 0, 0]], "relaxed_in": "r²SCAN+rVV10", "starting_structure": "a calculated one from the Alexandria database"}, "values": {"refractive_index_at_long_wavelengths": 2.32, "electronic_permittivity": 5.37, "refractive_index_at_589_nm": 2.58, "abbe_number": null, "onset_of_direct_absorption_at_1_per_μm_eV": 1.39, "onset_above_band_gap_eV": 0.02, "onset_of_direct_absorption_at_10_per_μm_eV": 2.16, "direct_absorption_at_589_nm_per_μm": 9.0, "efficiency_of_an_ideal_solar_cell_0.5_μm_thick_by_direct_absorption_percent": 32.3}, "ground_state": {"method": "r²SCAN+rVV10", "program": "dft", "energy_above_hull_meV_per_atom": 0, "magnetic_order": "none"}, "notes_on_the_results": {"notes": ["Every transition is moved up by 0.31 eV, which without the coupling would make the least direct gap 1.85 eV, as in HSE06. The coupling narrows r²SCAN's least direct gap by 0.47 eV, to 1.07 eV, which the shift makes 1.38 eV. It narrows r²SCAN's band gap by 0.47 eV, and the same change turns the 1.85 eV in HSE06 into 1.38 eV.", "Up to 8 eV, the mean ε₂, smoothed by 0.1 eV, has peaks of 3.6 at 4.0 eV, 5.1 at 6.4 eV and 5.5 at 7.4 eV.", "Light of 589 nm lies above the direct gap, so the index there is the real part of a complex one, which we haven't tested and which can change fast with the wavelength. The index doesn't rise from 656 nm to 486, where it is 2.56 and 2.43, so it has no Abbe number.", "Sunlight (AM1.5G) offers 33.8 mA/cm² above the band gap of 1.38 eV, of which a film 500 nm thick on a mirror, with no reflection at its front, absorbs 32.5. With only the radiative loss of a perfect absorber with that gap, a film's efficiency would be 32.3%.", "Without the coupling, by the same functional and shift, absorption would reach 1 per μm at 1.85 eV, which is at its band gap of 1.85 eV; at 589 nm the absorption would be 6.1 per μm and the index 2.67; a film's efficiency would be 25.6%."]}, "run_times": {"this_property": ["r²SCAN single point, 2 runs (7 atoms): 5 s (32 k-points) and 10 s (128 k-points) on 4 vCPUs (Intel Xeon).", "r²SCAN single point with band energies, 2 runs (7 atoms, 32 k-points): 10 s (bands at 2 k-points) and 11 s (bands at 19 k-points) on 4 vCPUs (Intel Xeon).", "HSE06 single point (7 atoms, 32 k-points): 7 s on 16 vCPUs (AMD EPYC).", "r²SCAN+SOC single point with band energies (7 atoms, 32 k-points, with a search for the band edges over many further k-points): 8 s on 16 vCPUs (Intel Xeon).", "r²SCAN+SOC single point with independent-particle optics (7 atoms, 54 k-points, 11,664-point k-mesh for the optics, 226 bands): 5.8 min on 16 vCPUs (Intel Xeon).", "r²SCAN single point with independent-particle optics (7 atoms, 54 k-points, 11,664-point k-mesh for the optics, 113 bands): 31 s on 16 vCPUs (AMD EPYC).", "r²SCAN single point with independent-particle optics (7 atoms, 54 k-points, 113 bands, k·p interpolation between the k-points): 44 s on 4 vCPUs (Intel Xeon).", "Together these used 1.8 vCPU-hours."]}}